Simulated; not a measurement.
{"formula": "RbAgH2Br4", "space_group": "I222", "property": "electric field gradients and quadrupole couplings", "method": {"name": "r²SCAN+rVV10", "program": "dft", "known_error": "In our tests on 74 crystals, 83 quadrupole couplings of various elements lay typically 10% from the measured ones, and within 25% four times in five, though small ones can be far off."}, "notes": ["The gradients are for atoms at rest. Vzz is the tensor's principal value of largest size. A coupling is the size of eQVzz/h, for the isotope's tabulated quadrupole moment Q (Stone, IAEA, INDC(NDS)-0833, 2021).", "Our tests had no ²H.", "The remaining notes are on the crystal's structure and ground state.", "r²SCAN+rVV10 puts Cu's and Ag's filled d levels too high, so such a compound's gap is typically 1 to 2 eV too narrow, and can close."], "values": {"sites": {"Rb": {"Vzz_1e21_V_per_m2": 2.44, "asymmetry": 0.29, "isotope": "87Rb", "quadrupole_coupling_size_MHz": 7.87, "highest_NQR_line_MHz": 3.99}, "Ag": {"Vzz_1e21_V_per_m2": 6.83, "asymmetry": 0.51}, "H": {"Vzz_1e21_V_per_m2": 0.46, "asymmetry": 0.0, "isotope": "2H", "quadrupole_coupling_size_MHz": 0.032, "highest_NQR_line_MHz": 0.024}, "Br": {"Vzz_1e21_V_per_m2": 24.5, "asymmetry": 0.6, "Vzz_axis": "towards a neighbouring H", "isotope": "79Br", "quadrupole_coupling_size_MHz": 183, "highest_NQR_line_MHz": 96.9}}}, "structure": {"cell": {"a": 6.295, "b": 7.946, "c": 8.5}, "sites": [["Rb", "2a", 0, 0, 0], ["Ag", "2c", 0, 0, 0.5], ["H", "4j", 0, 0.5, 0.1803], ["Br", "8k", 0.2014, 0.3563, 0.8109]], "relaxed_in": "r²SCAN+rVV10", "starting_structure": "a calculated one from the Alexandria database"}, "ground_state": {"method": "r²SCAN+rVV10", "program": "dft", "energy_above_hull_meV_per_atom": 24, "magnetic_order": "none"}, "notes_on_the_results": {"notes": ["By Löwdin's projections, Br's p orbital along the axis of Vzz holds 1.61 electrons, and the two across it 1.92 each on average. These counts move charge from anions to cations, so they compare only between sites with like neighbours, and to about 0.03 electron. In our tests such counts followed large changes of a gradient, but not always those of about 10%."]}, "run_times": {"this_property": ["r²SCAN+rVV10 single point with electric field gradients (8 atoms, 192 k-points): 17 s on 4 vCPUs (Intel Xeon).", "r²SCAN+rVV10 single point (8 atoms, 192 k-points): 30 s on 4 vCPUs (Intel Xeon).", "Together these used 3.1 vCPU-minutes."]}}